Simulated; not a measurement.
{"formula": "LaRu2Sn2B", "space_group": "P4/mmm", "property": "relaxed structure and formation energy", "method": {"name": "r²SCAN", "program": "dft", "known_error": "On alloys and other crystals with few anions or none in our tests, it missed measured formation enthalpies by 0.05 eV per atom and volumes by 1.5% on average. Its competing phases and elements may have used any of our builds. Put on one zero, their energies agreed within 0.13 meV per atom in nine of ten, but about one magnetic run in fifty ended in another state."}, "notes": ["A learned potential took the relaxation's first steps, and DFT finished it. No distortion of lower symmetry was looked for, except any that an order of spins or orbitals brings, so the crystal may be unstable against one.", "The values with spin–orbit coupling rest on a further run, with no atom moved. All the others leave it out.", "The hull is built from a list of measured and predicted phases of these elements, in the same method. Most of those were relaxed by a learned potential and then loosely by DFT, which in a few left the potential's cell as it was.", "In our tests the cohesive energies of 22 transition metals missed by 0.4 eV per atom on average, and a compound carries its elements' errors in proportion.", "The states at the Fermi level are averaged over about 0.1 eV.", "Our list of phases has no other structure of this formula, so none was compared.", "r²SCAN puts grey tin, the reference for Sn, about 0.1 eV per atom too far below white tin, the metal (against the real difference in Mehl et al., arXiv:2010.07168). So a metal's formation energy can be about 0.1 eV too high for each Sn atom, as our fit to measured intermetallics also finds, with a wide scatter. That changes its energy above the hull only where elemental Sn is a competing phase."], "structure": {"cell": {"a": 4.288, "c": 6.121}, "sites": [["La", "1a", 0, 0, 0], ["Ru", "2e", 0, 0.5, 0.5], ["Sn", "2h", 0.5, 0.5, 0.2324], ["B", "1b", 0, 0, 0.5]], "relaxed_in": "r²SCAN", "before_relaxation": {"source": "a calculated one from the Alexandria database", "space_group": "P4/mmm", "cell": {"a": 4.308, "c": 6.161}, "sites": [["La", "1a", 0, 0, 0], ["Ru", "2e", 0, 0.5, 0.5], ["Sn", "2h", 0.5, 0.5, 0.2309], ["B", "1b", 0, 0, 0.5]]}}, "values": {"formation_energy_eV_per_atom": -0.48, "energy_above_hull_meV_per_atom": 54, "cohesive_energy_eV_per_atom": 5.35, "band_gap_eV": 0.0, "states_at_fermi_level_per_eV_per_atom": 0.37, "unenhanced_sommerfeld_coefficient_mJ_per_K2_per_mol_of_atoms": 0.87, "density_g_per_cm3": 8.69, "volume_Å3_per_atom": 18.76, "magnetic_order": "none", "formation_energy_with_spin_orbit_eV_per_atom": -0.479, "band_gap_with_spin_orbit_eV": 0.0, "states_at_fermi_level_with_spin_orbit_per_eV_per_atom": 0.37, "dimensions_of_bonding": 3, "is_polar": false, "nearest_neighbours_Å": {"Ru–B": 2.14, "Ru–Sn": 2.7, "La–B": 3.06}, "neighbours": {"La": "2 B at 3.06 Å and 8 Sn at 3.35 Å", "Ru": "2 B at 2.14 Å (180° apart), 4 Sn at 2.70 Å and 4 Ru at 3.03 Å", "Sn": "4 Ru at 2.70 Å, 1 Sn at 2.84 Å and 4 La at 3.35 Å [1 more Sn at 3.28 Å]", "B": "4 Ru at 2.14 Å and 2 La at 3.06 Å [BRu₄La₂ octahedron]"}, "shortest_distances_of_other_pairs_Å": {"La–Ru": 3.74}, "lowest_mixture_of_other_formulas": [{"formula": "LaRuSn3", "space_group": "Pm-3n", "share_of_atoms": 0.417, "formation_energy_eV_per_atom": -0.564, "structure_is_from": "the Materials Project"}, {"formula": "La2Ru7B8", "space_group": "P4_2/m", "share_of_atoms": 0.354, "formation_energy_eV_per_atom": -0.567, "structure_is_by_analogy": true}, {"formula": "La2RuSn4", "space_group": "Pnma", "share_of_atoms": 0.146, "formation_energy_eV_per_atom": -0.681, "structure_is_by_analogy": true}, {"formula": "Ru", "share_of_atoms": 0.083}], "energy_above_that_mixture_meV_per_atom": 54}, "notes_on_the_results": {"notes": ["The formation energy is relative to double hcp La, hcp Ru, grey Sn and α-rhombohedral B.", "No lower state came from starting with parallel or opposed spins."]}, "run_times": {"relaxation_and_ground_state": ["The learned potential PET-MAD, first guess at the structure, which DFT may not use (6 atoms): 10 s on 4 vCPUs (AMD EPYC).", "r²SCAN single point, 11 runs: from 7 s (6 atoms, 256 k-points, light settings) to 25 s (12 atoms, 128 k-points, spin-polarised, light settings) on 4 vCPUs (Intel Xeon), summing to 2.8 min.", "r²SCAN relaxation (6 atoms, 360 k-points, 6 steps): 25 s on 4 vCPUs (Intel Xeon).", "r²SCAN single point with band energies (6 atoms, 392 k-points, bands at 193 k-points): 19 s on 4 vCPUs (Intel Xeon).", "r²SCAN single point with density of states (6 atoms, 245 k-points, 1,960-point k-mesh for the density of states): 12 s on 4 vCPUs (Intel Xeon).", "r²SCAN+SOC single point with density of states (6 atoms, 245 k-points, 1,960-point k-mesh for the density of states): 21 s on 16 vCPUs (Intel Xeon).", "Together these used 21 vCPU-minutes."]}}